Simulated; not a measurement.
{"formula": "Mo2Ni6Cu", "space_group": "P4_2/mnm", "property": "plasma frequency and Fermi velocity", "method": {"name": "r²SCAN", "program": "The DFT code and BoltzTraP2 26.3.1", "known_error": "In our tests on 28 metals, its plasma frequencies missed the measured ones by 13% in the median and were mostly too high, most of all in the magnets Fe and FeSn, at 1.7 and 2.6 times the measured."}, "notes": ["BoltzTraP2 interpolated the bands from 665 irreducible k-points. The sums over the Fermi surface are at 300 K, without spin–orbit coupling. The plasma frequency is Drude's, unscreened. All electrons are taken to have one mean free path λ, which isn't calculated. Correlations that make electrons heavier are left out."], "values": {"plasma_frequency_eV": 2.02, "rms_fermi_velocity_1e5_m_per_s": 1.86, "resistivity_times_mean_free_path_1e-16_ohm_m2": 25.2, "lowest_plasma_frequency_eV": 1.8, "highest_plasma_frequency_eV": 2.39, "resistivity_times_mean_free_path_along_best_axis_1e-16_ohm_m2": 17.4, "resistivity_times_mean_free_path_along_worst_axis_1e-16_ohm_m2": 32.4}, "structure": {"cell": {"a": 7.643, "c": 3.567}, "sites": [["Mo", "4f", 0.3229, 0.3229, 0], ["Ni", "4g", 0.3384, 0.6616, 0], ["Ni", "8i", 0.0037, 0.6686, 0], ["Cu", "2a", 0, 0, 0]], "relaxed_in": "r²SCAN", "starting_structure": "a calculated one from the Alexandria database"}, "ground_state": {"method": "r²SCAN", "program": "dft", "energy_above_hull_meV_per_atom": 49, "magnetic_order": "none"}, "notes_on_the_results": {"notes": ["The plasma frequency is 1.80 eV in the ab plane and 2.39 along c, with a root mean square of 2.02. On their own k-mesh, these sums have 0.52 states per eV and atom at the Fermi level.", "The resistivity times λ is 32.4 × 10⁻¹⁶ Ω m² in the ab plane and 17.4 along c, with a harmonic mean of 25.2."]}, "run_times": {"this_property": ["r²SCAN single point with band energies, 8 runs (18 atoms, 275 k-points): from 18 s (bands at 48 k-points) to 79 s (bands at 320 k-points) on 16 vCPUs (Intel Xeon), summing to 6.3 min.", "BoltzTraP2, band interpolation and Boltzmann transport, 4 runs (18 atoms, 12 bands): from 2 s (48 irreducible k-points) to 7 s (665 irreducible k-points) on 4 vCPUs (AMD EPYC), summing to 13 s.", "Together these used 1.7 vCPU-hours."]}}